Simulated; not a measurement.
{"formula": "C5H4O4N2", "space_group": "P2_1", "property": "Bader charges", "method": {"name": "r²SCAN+rVV10, with Bader's analysis of the density", "program": "our DFT code", "known_error": "In our tests on over 100 crystals, our DFT code's and VASP's mean charges of an element differed by 0.01 e in the median, and by about 0.3 e at most, in perchlorates, where our DFT code's match a calculation with all the electrons."}, "notes": ["Sites are numbered by element in the order of the structure's list, and are given only where an element's atoms differ by 0.05 e or more.", "A Bader charge is not an oxidation state: in a salt it's usually smaller, and in an alloy it also counts how the atoms share the space.", "Our own script averages the atoms' charges, and gives any maximum of the density on a bond between two like atoms of a non-metal or metalloid to those atoms.", "The remaining notes are on the crystal's structure and ground state.", "In a crystal of molecules, the gap in r²SCAN+rVV10 was typically 35 to 45% narrower than by G₀W₀ in our tests."], "structure": {"cell": {"a": 6.27, "b": 4.582, "c": 10.293, "beta": 93.55}, "sites": [["C", "2a", 0.0301, 0, 0.2907], ["C", "2a", 0.0535, 0.2789, 0.6326], ["C", "2a", 0.1366, 0.5965, 0.7918], ["C", "2a", 0.1433, 0.8268, 0.8851], ["C", "2a", 0.2649, 0.2576, 0.6737], ["H", "2a", 0.0308, 0.6496, 0.4413], ["H", "2a", -0.0052, 0.9422, 0.8987], ["H", "2a", 0.1919, 0.081, 0.2945], ["H", "2a", 0.4432, 0.2119, 0.0473], ["O", "2a", 0.2957, 0.1317, 0.0282], ["O", "2a", 0.3192, 0.4471, 0.7704], ["O", "2a", 0.3682, 0.883, 0.5515], ["O", "2a", 0.4035, 0.5585, 0.2996], ["N", "2a", 0.3196, 0.9015, 0.9465], ["N", "2a", 0.4211, 0.0557, 0.6397]], "relaxed_in": "r²SCAN+rVV10", "starting_structure": "a measured one from the Crystallography Open Database"}, "values": {"mean_charges_e": {"C": 0.42, "H": 0.27, "O": -0.72, "N": -0.17}, "charges_of_unlike_sites_e": {"C1": 0.04, "C2": 0.06, "C3": 0.45, "C4": 0.69, "C5": 0.88, "H1": 0.15, "H2": 0.13, "H3": 0.16, "H4": 0.63, "O1": -0.76, "O2": -1.13, "O3": -0.5, "O4": -0.48, "N1": -0.63, "N2": 0.3}, "mean_basin_volumes_Å3": {"C": 9.3, "H": 4.8, "O": 15.3, "N": 10.0}}, "ground_state": {"method": "r²SCAN+rVV10", "program": "our DFT code", "energy_above_hull_meV_per_atom": 588, "magnetic_order": "none"}, "notes_on_the_results": {"notes": ["The remaining notes are on the crystal's structure and ground state.", "Its volume ends 8% smaller than in the measured structure from which it began. The calculation leaves out thermal and zero-point expansion."]}, "run_times": {"this_property": ["Our DFT code, r²SCAN+rVV10 single point with Bader charges (30 atoms, 120 k-points): 31 s on 16 vCPUs (Intel Xeon)."]}}